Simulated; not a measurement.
{"formula": "Cs2LiBiCl6", "space_group": "Fm-3m", "property": "band gap", "method": {"name": "HSE06, without phonons or spin–orbit coupling, but for the values that name the coupling", "program": "dft", "known_error": "In our tests on 56 compounds of Tl, Pb or Bi, HSE06 without spin–orbit coupling missed the measured gap by 0.5 eV on average, and was usually too wide."}, "notes": ["The change that spin–orbit coupling makes to the gap is from HSE06 made self-consistent with it.", "In our tests on 16 gaps under 4 eV, HSE06 with the coupling was 0.2 eV narrower than measured on average, and it can be 1 eV narrower in an ionic crystal."], "structure": {"cell": {"a": 10.498}, "sites": [["Cs", "8c", 0.25, 0.25, 0.25], ["Li", "4a", 0, 0, 0], ["Bi", "4b", 0.5, 0.5, 0.5], ["Cl", "24e", 0.2432, 0, 0]], "relaxed_in": "r²SCAN+rVV10", "starting_structure": "a calculated one from the Materials Project"}, "values": {"band_gap_eV": 4.53, "gap_type": "indirect", "valence_top_at": "X", "conduction_bottom_at": "L", "least_direct_gap_eV": 4.92, "least_direct_gap_at": "L", "band_gap_with_spin_orbit_eV": 3.37, "least_direct_gap_with_spin_orbit_eV": 3.87}, "ground_state": {"method": "r²SCAN+rVV10", "program": "dft", "energy_above_hull_meV_per_atom": 0, "band_gap_eV": 4.03, "band_gap_with_spin_orbit_eV": 2.88, "magnetic_order": "none"}, "run_times": {"this_property": ["HSE06 single point with band energies, 2 runs (10 atoms, 16 k-points): 5 s (bands at 1 k-point) and 14 s (bands at 2 k-points) on 16 vCPUs.", "HSE06+SOC single point with band energies (10 atoms, 16 k-points, bands at 1 k-point): 27 s on 16 vCPUs (AMD EPYC).", "Together these used 12 vCPU-minutes."]}}